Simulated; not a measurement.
{"formula": "KH2At", "space_group": "P2_1/m", "property": "refractive index and optical absorption", "method": {"name": "r²SCAN with spin–orbit coupling, by independent particles, with the shift that would give HSE06's gap without the coupling, and without excitons, local fields or phonons", "program": "dft", "known_error": "In our tests it missed 15 measured gaps of compounds of Tl, Pb or Bi by 0.4 eV on average, mostly too low, and eight refractive indices were 4% too high."}, "notes": ["Each transition is smeared by 0.1 eV, which limits how well an onset is placed.", "Local fields would lower the index and the absorption most for light polarised perpendicular to its layers. In our tests on four layered semiconductors, that index less the one within the layers was 0.2 to 0.6 too high, so a large birefringence may be half the real one, and a small one many times too small or of the wrong sign.", "The onsets rest on HSE06's gap, which is too narrow in such halides, and leave out excitons, which lower a real edge and so take back part of that error. In our tests on five, that gap lay from 1.5 eV under the measured edge of absorption to 0.3 above it.", "The remaining notes are on the crystal's structure and ground state.", "Nearly all the compounds of At from which the hull is built are copies of like elements' compounds, so a missing competing phase is likelier than usual.", "Spin–orbit coupling, left out unless a result names it, is strong in At. In our r²SCAN tests it raised four astatides' formation energies by 0.2 eV per At atom, lowered KAtF₄'s by as much, and narrowed the astatides' gaps by up to 0.9 eV.", "The gap in r²SCAN+rVV10 is typically 20 to 30% too narrow, by our tests.", "With spin–orbit coupling a gap in r²SCAN+rVV10 is usually too narrow, so it needn't be nearer the real one than the gap without."], "values": {"refractive_index_at_long_wavelengths": 1.72, "electronic_permittivity": 2.95, "refractive_index_at_589_nm": 1.78, "refractive_index_at_589_nm_by_polarisation": {"nearly perpendicular to the ab plane": 1.74, "at 9° from a": 1.78, "along b": 1.8}, "birefringence_at_long_wavelengths": 0.052, "birefringence_at_589_nm": 0.058, "abbe_number": 16, "onset_of_direct_absorption_at_1_per_μm_eV": 3.78, "onset_above_band_gap_eV": 0.02, "onset_of_direct_absorption_at_10_per_μm_eV": 4.21, "direct_absorption_at_589_nm_per_μm": 0, "efficiency_of_an_ideal_solar_cell_0.5_μm_thick_by_direct_absorption_percent": 0.3}, "structure": {"cell": {"a": 4.978, "b": 5.108, "c": 9.49, "beta": 98.06}, "sites": [["K", "2e", 0.2991, 0.25, 0.1826], ["H", "4f", 0.3554, 0.677, 0.5377], ["At", "2e", 0.1961, 0.25, 0.8022]], "relaxed_in": "r²SCAN+rVV10", "starting_structure": "a guess, made by putting other elements into another crystal's structure, with its cell estimated from like compounds, by learned potentials and a fit to DFT's volumes"}, "ground_state": {"method": "r²SCAN+rVV10", "program": "dft", "energy_above_hull_meV_per_atom": 39, "magnetic_order": "none"}, "notes_on_the_results": {"notes": ["Every transition is moved up by 0.30 eV, which without the coupling would make the least direct gap 4.54 eV, as in HSE06. The coupling narrows r²SCAN's least direct gap by 0.77 eV, to 3.48 eV, which the shift makes 3.77 eV. It narrows r²SCAN's band gap by 0.78 eV, and the same change turns the 4.53 eV in HSE06 into 3.76 eV.", "Some polarisation reaches 1 per μm at 3.77 eV, and at 3.89 eV all of them do, a spread of 0.12 eV. The first polarisation lies at 6° from a and the last nearly perpendicular to the ab plane, 87° apart.", "Up to 11 eV, the mean ε₂, smoothed by 0.1 eV, has peaks of 4.1 at 5.6 eV and 3.0 at 8.0 eV.", "Without the coupling, by the same functional and shift, absorption would reach 1 per μm at 4.55 eV, which is 0.02 eV above its band gap of 4.53 eV; the spread between polarisations would be 0.13 eV; the index at 589 nm would be 1.74; the Abbe number would be 21.4; a film's efficiency would be 0.0%."]}, "run_times": {"this_property": ["r²SCAN single point, 2 runs (8 atoms): 7 s (40 k-points) and 16 s (168 k-points) on 4 vCPUs (Intel Xeon).", "r²SCAN single point with band energies, 2 runs (8 atoms, 40 k-points): 9 s (bands at 11 k-points) and 22 s (bands at 95 k-points) on 4 vCPUs (Intel Xeon).", "HSE06 single point with band energies (8 atoms, 24 k-points, bands at 4 k-points): 15 s on 16 vCPUs (Intel Xeon).", "r²SCAN+SOC single point with band energies (8 atoms, 40 k-points, with a search for the band edges over many further k-points): 80 s on 16 vCPUs (Intel Xeon).", "r²SCAN+SOC single point with independent-particle optics (8 atoms, 72 k-points, 1,944-point k-mesh for the optics, 86 empty bands): 31 min on 16 vCPUs (Intel Xeon).", "r²SCAN single point with independent-particle optics (8 atoms, 72 k-points, 1,944-point k-mesh for the optics, 43 empty bands): 2.6 min on 16 vCPUs (Intel Xeon).", "r²SCAN single point with independent-particle optics (8 atoms, 72 k-points, 43 empty bands, k·p interpolation between the k-points): 3.0 min on 4 vCPUs (Intel Xeon).", "Together these used 9.7 vCPU-hours."]}}